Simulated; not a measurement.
{"formula": "HoMoB4", "space_group": "Pbam", "property": "Bader charges", "method": {"name": "r²SCAN, with Bader's analysis of the density", "program": "our DFT code", "known_error": "In our tests on ten compounds of lanthanides with 4f in the core, our DFT code's charge on the lanthanide was 0.03 to 0.08 e higher than VASP's, and no other element's differed by more."}, "notes": ["Sites are numbered by element in the order of the structure's list, and are given only where an element's atoms differ by 0.05 e or more.", "A Bader charge is not an oxidation state: in a salt it's usually smaller, and in an alloy it also counts how the atoms share the space.", "Our own script averages the atoms' charges, and gives any maximum of the density on a bond between two like atoms of a non-metal or metalloid to those atoms.", "The remaining notes are on the crystal's structure and ground state.", "Ho is calculated as trivalent, with its 4f electrons held in the core, so their moment and levels are left out. Its PAW file is pslibrary's, regenerated with an added f projector that was set by agreement with VASP.", "In an intermetallic compound, boride, carbide or silicide of a transition metal, the gap in r²SCAN can be too wide as well as too narrow."], "structure": {"cell": {"a": 6.003, "b": 11.597, "c": 3.609}, "sites": [["Ho", "4g", 0.1274, 0.1494, 0], ["Mo", "4g", 0.129, 0.4168, 0], ["B", "4h", 0.0238, 0.6937, 0.5], ["B", "4h", 0.1142, 0.5476, 0.5], ["B", "4h", 0.1333, 0.9682, 0.5], ["B", "4h", 0.2132, 0.8139, 0.5]], "relaxed_in": "r²SCAN", "starting_structure": "a calculated one from the Materials Project"}, "values": {"mean_charges_e": {"Ho": 1.69, "Mo": 0.75, "B": -0.61}, "charges_of_unlike_sites_e": {"B1": -0.59, "B2": -0.66, "B3": -0.56, "B4": -0.62}, "mean_basin_volumes_Å3": {"Ho": 13.5, "Mo": 13.1, "B": 9.1}}, "ground_state": {"method": "r²SCAN", "program": "our DFT code", "energy_above_hull_meV_per_atom": 0, "magnetic_order_without_4f_moments": "none"}, "run_times": {"this_property": ["Our DFT code, r²SCAN single point with Bader charges (24 atoms, 162 k-points): 49 s on 4 vCPUs (AMD EPYC)."]}}